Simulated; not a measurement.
{"formula": "CoCl2·H2O", "space_group": "Pna2_1", "property": "electronic permittivity and Born charges", "method": {"name": "HSE06 perturbation theory, with the ions held, on the structure from r²SCAN+U+rVV10 (U = 2.3 eV on Co), in its magnetic order", "program": "dft", "known_error": "In our tests of HSE06 on 15 magnetic insulators, beside four in which it gave no value or didn't finish, the electronic permittivity was typically 6% from the measured one, and no crystal's mean error was much over 10%, except in two compounds of Eu, whose values were 20 and 51% too high, but no tested crystal was molecular or hydrogen-bonded or was made of layers or chains."}, "notes": ["The indices and the reflectance, at normal incidence, hold well below the gap and above the vibrations, and the polarisability is by Clausius and Mossotti's relation. A single permittivity is a mean over directions, and the single index and the reflectance follow from the mean electronic permittivity. The principal indices are listed lowest first, and the birefringence is their spread.", "Tensors have x along a and y in the plane of a and b, and a Born tensor is that of the atom at its site's listed position, with a row for each direction of the field. An element's sites are numbered in the structure's order.", "The structure's stability wasn't tested in HSE06.", "The remaining notes are on the crystal's structure and ground state.", "In our tests on five chlorides and bromides, the gap in r²SCAN with a U was up to 1.5 eV too narrow.", "r²SCAN+U+rVV10 can choose the wrong magnetic order, or give one to a crystal that really has none.", "With a U, an order of the d orbitals can distort a crystal far more than it really does."], "caution": "Some of these results are doubtful; see the notes after them.", "values": {"electronic_permittivity": 3.01, "refractive_index": 1.74, "principal_refractive_indices": [1.692, 1.746, 1.768], "birefringence": 0.076, "reflectance_below_the_gap": 0.072, "electronic_polarisability_Å3_per_formula_unit": 8.2, "electronic_permittivity_tensor": [[3.05, 0, 0], [0, 2.86, 0], [0, 0, 3.13]], "born_charges_e": [{"site": "Co", "mean": 2.07, "tensor": [[2.08, 0.23, -0.01], [0.16, 1.73, 0], [-0.01, -0.01, 2.41]]}, {"site": "O", "mean": -1.2, "tensor": [[-1.43, 0.13, -0.01], [0.12, -1.41, 0.01], [-0.01, 0.02, -0.75]]}, {"site": "H1", "mean": 0.63, "tensor": [[1.19, 0.25, 0.01], [0.19, 0.36, -0.01], [0.02, -0.01, 0.35]]}, {"site": "H2", "mean": 0.6, "tensor": [[0.35, 0.14, 0.01], [0.27, 1.07, -0.01], [0, -0.01, 0.39]]}, {"site": "Cl1", "mean": -1.02, "tensor": [[-1.02, -0.08, 0], [0, -0.81, 0], [0, 0.01, -1.22]]}, {"site": "Cl2", "mean": -1.09, "tensor": [[-1.16, -0.27, 0.01], [-0.2, -0.94, 0.01], [0, 0.01, -1.17]]}]}, "structure": {"cell": {"a": 8.766, "b": 11.14, "c": 3.503}, "sites": [["Co", "4a", 0.179, 0.0206, 0], ["O", "4a", 0.1646, 0.6513, 0.4928], ["H", "4a", 0.0549, 0.6402, 0.5158], ["H", "4a", 0.1899, 0.7362, 0.5119], ["Cl", "4a", 0.0316, 0.1281, 0.4977], ["Cl", "4a", 0.1892, 0.4101, 0.0025]], "relaxed_in": "r²SCAN+U+rVV10 (U = 2.3 eV on Co)", "starting_structure": "a measured one from the Crystallography Open Database"}, "ground_state": {"method": "r²SCAN+U+rVV10", "program": "dft", "energy_above_hull_meV_per_atom": 0, "magnetic_order": "antiferromagnetic"}, "notes_on_the_results": {"notes": ["The field's k-mesh was a little too coarse. So HSE06's response is corrected by half of the change that PBEsol+U shows from that mesh to a converged one, since HSE06's electronic permittivity changed by about that share in our tests. Uncorrected, the mean electronic permittivity is 2.99.", "The remaining notes are on the crystal's structure and ground state.", "The crystal's relaxation began in space group Pnma with 24 atoms in the primitive cell, and didn't keep that symmetry."]}, "run_times": {"this_property": ["HSE06 single point (24 atoms, 8 k-points, spin-polarised): 46 s on 16 vCPUs (AMD EPYC).", "HSE06 DFPT permittivity and Born charges with their ground state (24 atoms, 8 k-points, spin-polarised): 58 min on 16 vCPUs (Intel Xeon).", "PBEsol+U single point, 4 runs (24 atoms, spin-polarised): from 18 s (20 k-points, light settings) to 40 s (32 k-points) on 4 vCPUs, summing to 1.8 min.", "PBEsol+U single point (24 atoms, 144 k-points, spin-polarised): 22 s on 16 vCPUs (AMD EPYC).", "PBEsol+U search for the lowest filling of the orbitals, 2 runs (24 atoms, 8 k-points, spin-polarised, light settings): 16 to 93 s each on 4 vCPUs.", "PBEsol+U single point with band energies, 3 runs (24 atoms, 144 k-points, spin-polarised): from 36 s (bands at 89 k-points) to 49 s (bands at 41 k-points) on 16 vCPUs, summing to 2.2 min.", "PBEsol+U DFPT permittivity and Born charges with their ground state, 2 runs (24 atoms, spin-polarised): 2.8 min (8 k-points) and 3.0 min (48 k-points, 64-point k-mesh for the field's response in a reduced basis) on 16 vCPUs.", "Together these used 18 vCPU-hours."]}}